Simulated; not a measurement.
{"formula": "Sc6Pd7Al16", "space_group": "Fm-3m", "property": "shifts of the vibrations at Γ with pressure", "method": {"name": "harmonic modes at Γ, from force constants by displacements in r²SCAN, in cells with 2% less and more volume, with the shape and atoms relaxed, in the same magnetic order", "program": "The DFT code, with our own scripts for the modes and their slopes", "known_error": "In our only test on a metal, Sb, the slope was nearly twice the measured one, while in 14 insulators without moments, half of 62 measured slopes, all under 10 cm⁻¹ per GPa, were met within 0.4."}, "notes": ["A Grüneisen parameter is −d ln ν/d ln V, and a slope is that times the frequency over the bulk modulus, both at zero pressure and 0 K.", "In our tests, two codes' Grüneisen parameters differed by up to 0.15 for lines above 170 cm⁻¹, and mostly by up to 0.4 for those from 90 to 150, and none under 90 was compared. For a line near 90 cm⁻¹ that pressure softens fast, they were −5.9 and −4.4.", "In our tests on 20 non-magnetic metals in r²SCAN, 1.5 times the k-points along each axis changed the highest line's Grüneisen parameter by 3% or less in 18, and by 10 and 14% in the other two.", "The k-points can move a metal's low modes far: in our tests a denser mesh raised one by half in one metal, and made a large imaginary one real in another."], "caution": "Some of these results are doubtful; see the notes after them.", "values": {"highest_mode_slope_cm-1_per_GPa": 4.8, "highest_mode_gruneisen_parameter": 1.6, "least_gruneisen_parameter_of_modes_from_50_cm-1": 1.2, "modes": [{"frequency_cm-1": 76, "symmetry": "T2u", "allowed_in": "neither Raman nor infrared", "gruneisen_parameter": 2.8, "slope_cm-1_per_GPa": 1.7, "kinetic_energy_and_motion": "Pd 93%"}, {"frequency_cm-1": 90, "symmetry": "T1u", "allowed_in": "infrared", "gruneisen_parameter": 2.4, "slope_cm-1_per_GPa": 1.8, "kinetic_energy_and_motion": "Pd 85%"}, {"frequency_cm-1": 103, "symmetry": "T2u", "allowed_in": "neither Raman nor infrared", "gruneisen_parameter": 1.9, "slope_cm-1_per_GPa": 1.6, "kinetic_energy_and_motion": "Pd 92%"}, {"frequency_cm-1": 107, "symmetry": "Eg", "allowed_in": "Raman", "gruneisen_parameter": 1.2, "slope_cm-1_per_GPa": 1.0, "kinetic_energy_and_motion": "Sc 92%"}, {"frequency_cm-1": 124, "symmetry": "T1u", "allowed_in": "infrared", "gruneisen_parameter": 2.4, "slope_cm-1_per_GPa": 2.4, "kinetic_energy_and_motion": "Pd 93%"}, {"frequency_cm-1": 140, "symmetry": "Eu", "allowed_in": "neither Raman nor infrared", "gruneisen_parameter": 1.7, "slope_cm-1_per_GPa": 1.9, "kinetic_energy_and_motion": "Pd 90%"}, {"frequency_cm-1": 141, "symmetry": "T1u", "allowed_in": "infrared", "gruneisen_parameter": 1.9, "slope_cm-1_per_GPa": 2.2, "kinetic_energy_and_motion": "Pd 54%, Sc 36%"}, {"frequency_cm-1": 146, "symmetry": "T1u", "allowed_in": "infrared", "gruneisen_parameter": 1.9, "slope_cm-1_per_GPa": 2.2, "kinetic_energy_and_motion": "Pd 66%, Sc 29%"}, {"frequency_cm-1": 162, "symmetry": "T2g", "allowed_in": "Raman", "gruneisen_parameter": 1.4, "slope_cm-1_per_GPa": 1.8, "kinetic_energy_and_motion": "Al 50%, Sc 50%"}, {"frequency_cm-1": 175, "symmetry": "T1u", "allowed_in": "infrared", "gruneisen_parameter": 1.51, "slope_cm-1_per_GPa": 2.1, "kinetic_energy_and_motion": "Sc 51%, Al 27%, Pd 22%"}, {"frequency_cm-1": 176, "symmetry": "A1g", "allowed_in": "Raman", "gruneisen_parameter": 1.82, "slope_cm-1_per_GPa": 2.6, "kinetic_energy_and_motion": "Sc 99%"}, {"frequency_cm-1": 181, "symmetry": "A2u", "allowed_in": "neither Raman nor infrared", "gruneisen_parameter": 2.16, "slope_cm-1_per_GPa": 3.2, "kinetic_energy_and_motion": "Pd 97%"}, {"frequency_cm-1": 195, "symmetry": "T1g", "allowed_in": "neither Raman nor infrared", "gruneisen_parameter": 1.69, "slope_cm-1_per_GPa": 2.7, "kinetic_energy_and_motion": "Al 51%, Sc 49%"}, {"frequency_cm-1": 201, "symmetry": "T2u", "allowed_in": "neither Raman nor infrared", "gruneisen_parameter": 1.71, "slope_cm-1_per_GPa": 2.8, "kinetic_energy_and_motion": "Sc 83%, Al 16%"}, {"frequency_cm-1": 203, "symmetry": "Eu", "allowed_in": "neither Raman nor infrared", "gruneisen_parameter": 1.66, "slope_cm-1_per_GPa": 2.8, "kinetic_energy_and_motion": "Al 100%"}, {"frequency_cm-1": 206, "symmetry": "T1g", "allowed_in": "neither Raman nor infrared", "gruneisen_parameter": 1.77, "slope_cm-1_per_GPa": 3.0, "kinetic_energy_and_motion": "Al 55%, Sc 45%"}, {"frequency_cm-1": 219, "symmetry": "A2u", "allowed_in": "neither Raman nor infrared", "gruneisen_parameter": 1.85, "slope_cm-1_per_GPa": 3.3, "kinetic_energy_and_motion": "Al 97%"}, {"frequency_cm-1": 226, "symmetry": "T2g", "allowed_in": "Raman", "gruneisen_parameter": 1.87, "slope_cm-1_per_GPa": 3.4, "kinetic_energy_and_motion": "Al 72%, Sc 28%"}, {"frequency_cm-1": 232, "symmetry": "A1g", "allowed_in": "Raman", "gruneisen_parameter": 1.74, "slope_cm-1_per_GPa": 3.3, "kinetic_energy_and_motion": "Al 99%"}, {"frequency_cm-1": 234, "symmetry": "T1u", "allowed_in": "infrared", "gruneisen_parameter": 1.93, "slope_cm-1_per_GPa": 3.7, "kinetic_energy_and_motion": "Al 78%"}, {"frequency_cm-1": 241, "symmetry": "Eg", "allowed_in": "Raman", "gruneisen_parameter": 1.98, "slope_cm-1_per_GPa": 3.9, "kinetic_energy_and_motion": "Al 92%"}, {"frequency_cm-1": 241, "symmetry": "T2u", "allowed_in": "neither Raman nor infrared", "gruneisen_parameter": 2.0, "slope_cm-1_per_GPa": 3.9, "kinetic_energy_and_motion": "Al 84%"}, {"frequency_cm-1": 244, "symmetry": "T1u", "allowed_in": "infrared", "gruneisen_parameter": 1.72, "slope_cm-1_per_GPa": 3.4, "kinetic_energy_and_motion": "Al 61%, Sc 36%"}, {"frequency_cm-1": 246, "symmetry": "T2g", "allowed_in": "Raman", "gruneisen_parameter": 1.53, "slope_cm-1_per_GPa": 3.1, "kinetic_energy_and_motion": "Al 90%"}, {"frequency_cm-1": 267, "symmetry": "T2g", "allowed_in": "Raman", "gruneisen_parameter": 1.92, "slope_cm-1_per_GPa": 4.2, "kinetic_energy_and_motion": "Al 89%"}, {"frequency_cm-1": 275, "symmetry": "T1u", "allowed_in": "infrared", "gruneisen_parameter": 2.05, "slope_cm-1_per_GPa": 4.6, "kinetic_energy_and_motion": "Al 88%"}, {"frequency_cm-1": 305, "symmetry": "A2u", "allowed_in": "neither Raman nor infrared", "gruneisen_parameter": 1.66, "slope_cm-1_per_GPa": 4.1, "kinetic_energy_and_motion": "Al 100%"}, {"frequency_cm-1": 330, "symmetry": "T1g", "allowed_in": "neither Raman nor infrared", "gruneisen_parameter": 1.64, "slope_cm-1_per_GPa": 4.4, "kinetic_energy_and_motion": "Al 94%"}, {"frequency_cm-1": 343, "symmetry": "T2u", "allowed_in": "neither Raman nor infrared", "gruneisen_parameter": 1.7, "slope_cm-1_per_GPa": 4.8, "kinetic_energy_and_motion": "Al 87%"}, {"frequency_cm-1": 354, "symmetry": "Eu", "allowed_in": "neither Raman nor infrared", "gruneisen_parameter": 1.75, "slope_cm-1_per_GPa": 5.1, "kinetic_energy_and_motion": "Al 90%"}, {"frequency_cm-1": 357, "symmetry": "A1g", "allowed_in": "Raman", "gruneisen_parameter": 1.69, "slope_cm-1_per_GPa": 4.9, "kinetic_energy_and_motion": "Al 100%"}, {"frequency_cm-1": 367, "symmetry": "Eg", "allowed_in": "Raman", "gruneisen_parameter": 1.58, "slope_cm-1_per_GPa": 4.7, "kinetic_energy_and_motion": "Al 100%"}, {"frequency_cm-1": 369, "symmetry": "T1u", "allowed_in": "infrared", "gruneisen_parameter": 1.77, "slope_cm-1_per_GPa": 5.3, "kinetic_energy_and_motion": "Al 92%"}, {"frequency_cm-1": 371, "symmetry": "T2g", "allowed_in": "Raman", "gruneisen_parameter": 1.6, "slope_cm-1_per_GPa": 4.8, "kinetic_energy_and_motion": "Al 99%"}], "bulk_modulus_GPa": 123}, "structure": {"cell": {"a": 12.408}, "sites": [["Sc", "24e", 0.308, 0, 0], ["Pd", "4a", 0, 0, 0], ["Pd", "24d", 0, 0.25, 0.25], ["Al", "32f", 0.1202, 0.1202, 0.1202], ["Al", "32f", 0.3327, 0.3327, 0.3327]], "relaxed_in": "r²SCAN", "starting_structure": "a calculated one from the Materials Project"}, "ground_state": {"method": "r²SCAN", "program": "dft", "energy_above_hull_meV_per_atom": 6, "magnetic_order": "ferromagnetic", "kind_of_order_is_decided_in_this_method": false}, "notes_on_the_results": {"notes": ["If it's really a metal, free electrons largely hide the infrared lines.", "A separate calculation of its harmonic spectrum, by frozen waves, found no imaginary mode at its own wavevectors.", "The remaining notes are on the crystal's structure and ground state.", "The magnetic order is undecided, since the lowest states are too close to rank with confidence. DFT often gives a metal weak moments that the real one lacks, so this one's may not be real."]}, "run_times": {"this_property": ["r²SCAN relaxation in a fixed cell, 3 runs (29 atoms, 6×6×6 k-mesh, spin-polarised): from 31 s (2 steps) to 38 s (3 steps) on 16 vCPUs (AMD EPYC), summing to 1.7 min.", "r²SCAN finite-difference Γ-point phonons with their ground state, 3 runs (29 atoms, 6×6×6 k-mesh, spin-polarised): 9.8 to 16 min each on 16 vCPUs (AMD EPYC), summing to 39 min.", "Together these used 11 vCPU-hours."]}}